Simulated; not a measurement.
{"formula": "TlCl", "space_group": "Pm-3m", "property": "an insulator's onset of absorption, refractive index and limiting solar efficiency", "method": {"name": "an absorption spectrum, starting from the crystal as relaxed in r²SCAN+rVV10", "program": "dft", "settings": {"gap": "own", "wavelength": 589, "thickness": 500}, "run_in": "r²SCAN+rVV10", "by_quantity": ["optical gap: r²SCAN+rVV10 with independent particles and r²SCAN+rVV10's gap, where absorption reaches 1 per μm", "birefringence: r²SCAN+rVV10 with independent particles and r²SCAN+rVV10's gap, at 589 nm; in size", "birefringence: r²SCAN+rVV10 with independent particles and r²SCAN+rVV10's gap, at long wavelengths; in size", "electronic permittivity: r²SCAN+rVV10 with independent particles and r²SCAN+rVV10's gap", "refractive index: r²SCAN+rVV10 with independent particles and r²SCAN+rVV10's gap, at 589 nm", "refractive index: r²SCAN+rVV10 with independent particles and r²SCAN+rVV10's gap, at long wavelengths"], "in_general": "Direct transitions are summed as independent particles, usually on r²SCAN's bands, and all are moved by one shift, to the chosen method's least direct gap. Excitons, local fields, phonons and spin–orbit coupling are left out. Abbe numbers are typically a quarter too high, and absorption near the edge is often only half the measured. The DFT code gives the shifted dielectric function and the gap's transitions, from few k-points, since it interpolates by k·p theory. Our own scripts work out the absorption, indices, Kane energy and a film's limiting efficiency under NREL's ASTM G173 spectrum."}, "structure": {"cell": {"a": 3.794}, "sites": [["Tl", "1a", 0, 0, 0], ["Cl", "1b", 0.5, 0.5, 0.5]], "relaxed_in": "r²SCAN+rVV10", "starting_structure": "a measured one from the Crystallography Open Database"}, "values": {"photon_energy_at_which_absorption_reaches_1_per_μm_in_eV": 2.39, "height_of_the_onset_of_absorption_above_the_band_gap_in_eV": 0.03, "Kane_energy_of_the_transition_across_the_least_direct_gap_in_eV": 3.2, "spread_of_the_onset_of_absorption_between_polarisations_in_eV": 0, "absorption_coefficient_at_589_nm_in_per_μm": 0, "limiting_solar_efficiency_of_a_film_500_nm_thick_in_%": 14.1, "refractive_index_at_589_nm": 2.51, "refractive_index_at_589_nm_if_that_lies_below_the_direct_gap": 2.51, "long-wave_refractive_index_by_independent_particles": 2.34, "electronic_permittivity_by_independent_particles": 5.48, "birefringence_at_589_nm": 0, "birefringence_at_589_nm_if_that_lies_below_the_direct_gap": 0, "long-wave_birefringence_by_independent_particles": 0, "Abbe_number": null}, "notes_on_the_results": {"notes": ["Optical spectrum by independent particles, in the DFT code with r²SCAN+rVV10, without excitons, local fields, phonons or spin–orbit coupling. The least direct gap is the same as in r²SCAN+rVV10, 2.36 eV. That is also its band gap.", "The transition across r²SCAN+rVV10's least direct gap, at X, is allowed: its Kane energy 2|p|²/m is 3.20 eV, as a mean over polarisations.", "Averaged over polarisations, absorption reaches 1 per μm (10⁴ cm⁻¹) at 2.39 eV, which is 0.03 eV above the band gap of 2.36 eV, and 10 per μm at 3.71 eV. At 589 nm (2.10 eV) there is none.", "Up to 9 eV, the mean ε₂ has a peak of 13 at 5.5 eV.", "With the ions held, the mean permittivity is 5.48 in the static limit, for a long-wave index of 2.34. At 589 nm the refractive index is 2.51. The index rises by 0.1703 from 656 to 486 nm, for an Abbe number of 8.9, which doesn't count, since the crystal absorbs at or near those wavelengths.", "Sunlight (AM1.5G) offers 8.0 mA/cm² above the band gap of 2.36 eV, of which a film 500 nm thick on a mirror, with no reflection at its front, absorbs 7.4. With only the radiative loss of a perfect absorber with that gap, the film's efficiency would be 14.1%.", "With Tl, spin–orbit coupling could lower the edge by anything from almost nothing to about 1.2 eV, depending on which states form it, and any change that the coupling has been found to make in this crystal's gap is a guide to how much."]}, "run_times": {"this_calculation": ["r²SCAN+rVV10 single point with independent-particle optics, 2 runs (2 atoms, 500 k-points): 2 s (1 k-point for the optics, 5 empty bands) and 5 s (11 empty bands) on 4 vCPUs (Intel Xeon)."]}}